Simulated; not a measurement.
{"formula": "ZnGeAsP", "space_group": "I2_12_12_1", "property": "lattice thermal conductivity", "of": {"temperature_K": 600}, "method": {"name": "the phonons' Boltzmann equation with three-phonon, four-phonon and isotope scattering, and wave-like tunnelling between branches, on forces from r²SCAN", "program": "The DFT code, phono3py 4.13 and FourPhonon 1.3, with our own scripts for the force constants", "known_error": "In our test of r²SCAN near 300 K on 44 crystals that are bonded in three dimensions, it lay typically 13% above single crystals' measured values and 50% above polycrystals', and one in ten was off by a factor of 2."}, "notes": ["As and P are ordered here on sites with like surroundings, over which a real sample may mix them at random. The conductivity is the ordered model's. Scattering by disorder is left out, so the disordered alloy's may be several times lower, above all where it mixes unlike masses.", "The conductivity is a mean over directions, for the perfect lattice as it is at 0 K, whether or not that survives to this temperature.", "The force constants were fitted to the forces in 178 randomly displaced supercells, with Born charges found by perturbation theory with r²SCAN.", "The strongest bonds set the cubic forces' share, which says little of a loosely held atom.", "The carriers' medians are weighted by the heat that each mode carries, and that of the free path needn't be the product of the other two. These medians follow whichever modes still carry the heat, so more scattering can raise them.", "Branches are counted from the lowest at each wavevector.", "The phonons' mesh has 1,210 wavevectors, and a listed mode's share of the heat is that of all its equivalent wavevectors together. The modes nearest Γ also stand for the longer waves that the mesh misses, so their shares, and those of the lowest frequencies, depend on the mesh.", "Tunnelling between branches is in the conductivity, and is left out of the shares of the heat and of the medians.", "The grains' walls are taken to scatter every phonon. The values by axis within one grain have the bulk crystal's tunnelling.", "Wavevectors q are in the reciprocal axes of the conventional cell.", "The remaining notes are on the crystal's structure and ground state.", "The gap in r²SCAN is typically 20 to 30% too narrow, by our tests."], "structure": {"cell": {"a": 5.534, "b": 5.574, "c": 10.975}, "sites": [["Zn", "4c", 0, 0.25, 0.1166], ["Ge", "4c", 0, 0.25, 0.6223], ["As", "4a", 0.7533, 0, 0.25], ["P", "4b", 0.25, 0.992, 0]], "relaxed_in": "r²SCAN", "starting_structure": "a calculated one from the Materials Project"}, "values": {"conductivity_W_per_m_K": 10, "conductivity_by_axis_W_per_m_K": {"a": 10, "b": 11, "c": 10}, "isotopically_pure_conductivity_W_per_m_K": 10, "conductivity_in_100_nm_grains_W_per_m_K": 4.7, "conductivity_by_axis_within_one_100_nm_grain_W_per_m_K": {"a": 4.7, "b": 5.0, "c": 4.4}, "frequency_below_which_heat_is_carried_in_100_nm_grains_cm-1": {"50%": 66, "90%": 141}, "percent_of_heat_by_the_lowest_three_branches_in_100_nm_grains": 71, "lattice_thermal_diffusivity_mm2_per_s": 5.4, "isochoric_heat_capacity_MJ_per_m3_K": 1.91, "heat_carriers": {"median_free_path_nm": 130, "median_speed_km_per_s": 2.8, "median_lifetime_ps": 36, "percent_of_heat_capacity_that_carries_half_the_heat": 0.55}, "frequency_below_which_heat_is_carried_cm-1": {"50%": 46, "90%": 103}, "percent_of_heat_by_frequency_cm-1": {"0 to 20": 8, "20 to 40": 31, "40 to 60": 27, "60 to 80": 19, "80 to 100": 4, "100 to 120": 4, "120 to 140": 2, "over 140": 5}, "percent_of_heat_by_branch": {"1": 34, "2": 24, "3": 27, "4": 1, "5": 2, "6": 2, "7 to 24": 9}, "modes_that_carry_the_most_heat": [{"branch": 3, "at": "q = (1/11, 0, 0)", "equivalent_wavevectors": 2, "frequency_cm-1": 27, "speed_km_per_s": 4.9, "lifetime_ps": 220, "percent_of_heat": 3.8}, {"branch": 3, "at": "q = (0, 0, 1/5)", "equivalent_wavevectors": 2, "frequency_cm-1": 30, "speed_km_per_s": 5.0, "lifetime_ps": 180, "percent_of_heat": 3.6}, {"branch": 3, "at": "q = (0, 1/11, 0)", "equivalent_wavevectors": 2, "frequency_cm-1": 28, "speed_km_per_s": 5.0, "lifetime_ps": 190, "percent_of_heat": 3.4}, {"branch": 1, "at": "q = (1/11, 1/11, 0)", "equivalent_wavevectors": 4, "frequency_cm-1": 20, "speed_km_per_s": 2.5, "lifetime_ps": 360, "percent_of_heat": 2.8}, {"branch": 1, "at": "q = (1/11, 0, 1/5)", "equivalent_wavevectors": 4, "frequency_cm-1": 21, "speed_km_per_s": 2.5, "lifetime_ps": 320, "percent_of_heat": 2.7}, {"branch": 1, "at": "q = (0, 1/11, 1/5)", "equivalent_wavevectors": 4, "frequency_cm-1": 21, "speed_km_per_s": 2.5, "lifetime_ps": 300, "percent_of_heat": 2.4}, {"branch": 3, "at": "q = (1/11, 1/11, 1/5)", "equivalent_wavevectors": 8, "frequency_cm-1": 56, "speed_km_per_s": 5.5, "lifetime_ps": 32, "percent_of_heat": 2.2}, {"branch": 1, "at": "q = (1/11, 1/11, 1/5)", "equivalent_wavevectors": 8, "frequency_cm-1": 27, "speed_km_per_s": 2.6, "lifetime_ps": 130, "percent_of_heat": 2.0}], "heat_capacity_weighted_anharmonic_linewidth_percent_of_frequency": 1.8, "cubic_forces_at_classical_thermal_displacements_percent_of_harmonic": 23, "four_phonon_percent_of_heat_carrying_phonons_scattering": 15, "tunnelling_percent_of_conductivity": 2}, "ground_state": {"method": "r²SCAN", "program": "dft", "energy_above_hull_meV_per_atom": 7, "magnetic_order": "none"}, "notes_on_the_results": {"notes": ["The conductivity would be 18% higher without four-phonon scattering, and 1% lower in the relaxation-time approximation.", "Our own correction for the longest sound waves, which phono3py's mesh samples poorly, gives 15% of the conductivity.", "Tunnelling isn't calculated again for the mean values without four-phonon scattering, with one isotope of each element and in grains, but is held at 0.15 W/(m K).", "By the fitted force constants, the lowest optical mode at Γ is 86 cm⁻¹, with 53% of its kinetic energy on Zn, 19% on As, 17% on Ge and 11% on P; and the lowest mode of the waves that double the cell, at q = (1/2, 1/2, 0), is 64 cm⁻¹, with 48% of its kinetic energy on As, 31% on Zn and 20% on Ge.", "A separate calculation of its harmonic spectrum, by frozen waves, found no imaginary mode at its own wavevectors."]}, "run_times": {"this_property": ["Drawing of randomly displaced supercells: 1 s on 4 vCPUs (AMD EPYC).", "r²SCAN single point, 72 runs: from 8 s (40 atoms, 9 k-points) to 21 s (40 atoms, 24 k-points) on 16 vCPUs, summing to 15 min.", "r²SCAN single point, 110 runs: from 12 s (32 atoms, 9 k-points) to 31 s (40 atoms, 2×2×2 k-mesh) on 4 vCPUs (AMD EPYC), summing to 42 min.", "r²SCAN DFPT permittivity and Born charges with their ground state (8 atoms, 128 k-points, 432-point k-mesh for the density and further k-points of its own for the field's response): 68 s on 16 vCPUs (AMD EPYC).", "phono3py and FourPhonon, phonon Boltzmann transport with three-phonon scattering and randomly sampled four-phonon processes, after a fit of force constants to given forces (8 atoms, 1,210 three-phonon q-points): 2.6 min on 16 vCPUs (Intel Xeon).", "Together these used 7.7 vCPU-hours."]}}